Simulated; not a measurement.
{"formula": "AcPuO5", "space_group": "Immm", "property": "magnetic ground state among collinear orders", "method": {"name": "r²SCAN", "program": "dft", "known_error": "On compounds of Ce, Yb and the actinides in our tests, it told rightly whether a magnet has a net moment or is an antiferromagnet in 29 of 41, and gave moments to 30 of 43 that have no magnetic order."}, "notes": ["The moments are spins alone, and a site's is that within a sphere whose radius is about 0.4 of its atom's shortest bond.", "A label such as O2 counts that element's sites, in the structure's order.", "The values with spin–orbit coupling rest on a further run, with no atom moved and the spins started along c. All the others leave it out. A small change in an actinide's spin doesn't show that the coupling matters little.", "A partly filled 5f shell has several states in r²SCAN, and a calculation can end in one that is up to 0.1 eV per atom above the lowest, with another gap and another ranking of the magnetic orders.", "The moments on plutonium are the spins alone, without the orbital moment, which opposes the spin and is usually as large or larger. The real moments on plutonium, and their order, may be quite different, or they may vanish.", "r²SCAN puts the filled 5f levels of plutonium too high and the empty ones too low, so the real gap may be much wider than r²SCAN's, as it was by 1.5 to 2 eV in our tests of three dioxides.", "With spin–orbit coupling a gap in r²SCAN is usually too narrow, so it needn't be nearer the real one than the gap without."], "caution": "Some of these results are doubtful; see the notes after them.", "structure": {"cell": {"a": 4.232, "b": 6.774, "c": 8.724}, "sites": [["Ac", "2a", 0, 0, 0], ["Pu", "2c", 0.5, 0.5, 0], ["O", "2d", 0.5, 0, 0.5], ["O", "4h", 0, 0.2951, 0.5], ["O", "4i", 0, 0, 0.2859]], "relaxed_in": "r²SCAN", "starting_structure": "a guess, made by putting other elements into another crystal's structure, and relaxing or resizing it with learned potentials"}, "values": {"magnetic_order": "antiferromagnetic", "kind_of_order_is_decided_in_this_method": true, "net_moment_μB_per_formula_unit": 0.0, "site_moments_μB": {"Pu": [1.06, -1.06], "O2": [0.06, -0.06], "O3": [0.05, -0.05]}, "with_spin_orbit": {"sizes_of_spin_moments_μB": {"Pu": 1.0}}, "without_it_on_the_same_k_points": {"sizes_of_spin_moments_μB": {"Pu": 1.06}}, "list_of_orders": [{"order": "the ground state's order (spins opposed in all of the Pu–Pu pairs at 4.23 Å, half at 5.91 Å and all at 6.77 Å)", "energy_meV_per_magnetic_atom": -12.0}, {"order": "spins opposed in all of the Pu–Pu pairs at 4.23 Å, half at 5.91 Å and none at 6.77 Å", "energy_meV_per_magnetic_atom": -11.4}, {"order": "spins opposed in none of the Pu–Pu pairs at 4.23 Å, half at 5.91 Å and all at 6.77 Å", "energy_meV_per_magnetic_atom": -1.3}, {"order": "parallel spins", "energy_meV_per_magnetic_atom": 0}]}, "ground_state": {"method": "r²SCAN", "program": "dft", "energy_above_hull_meV_per_atom": 41}, "notes_on_the_results": {"notes": ["By their coarse meshes of k-points, the list's energies can be several meV off.", "Another structure of this formula, one from Alexandria in space group C2/c, lies 29 meV per atom below the crystal.", "Spins are opposed in all of the Pu–Pu pairs at 4.23 Å and in half at 5.91 Å. The spins form alternating (110) layers, 3.6 Å apart. The pairs that O bridges at over 140° are Pu–O–Pu at 4.23 Å (180°), all opposed.", "This is the lowest state found from six collinear starts. The list's distances and energies, per Pu, are from rougher runs with fewer k-points, on the structure relaxed from parallel spins. With the full k-points, and relaxed only where that promised a gain, this state lies 12.1 meV per Pu below parallel spins. Relaxing this order promised next to no gain, so its structure is the one to which the parallel start relaxed. The list leaves out further states, from +0.1 up."]}}